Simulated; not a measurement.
{"formula": "Y2MoCrSi2C", "space_group": "Cm", "property": "relaxed structure and formation energy", "method": {"name": "r²SCAN", "program": "dft", "known_error": "On magnetic metals in our tests, it missed measured formation enthalpies by 0.08 eV per atom and volumes by 2% on average. Its competing phases and elements may have used any of our builds. Put on one zero, their energies agreed within 0.13 meV per atom in nine of ten, but about one magnetic run in fifty ended in another state."}, "notes": ["A learned potential took the relaxation's first steps, and DFT finished it. No distortion of lower symmetry was looked for, except any that an order of spins or orbitals brings, so the crystal may be unstable against one.", "The hull is built from a list of measured and predicted phases of these elements, in the same method. Most of those were relaxed by a learned potential and then loosely by DFT, which in a few left the potential's cell as it was.", "In our tests the cohesive energies of 22 transition metals missed by 0.4 eV per atom on average, and a compound carries its elements' errors in proportion.", "The states at the Fermi level are averaged over about 0.1 eV.", "A label such as Y1 counts that element's sites, in the structure's order.", "Our list of phases has no other structure of this formula, so none was compared.", "r²SCAN puts the magnetic metals Cr, Fe and Co too low in energy beside many of their compounds, so one that has been made can seem unstable, most of all where that element is among its competing phases. In our tests, the formation energies of CoSb, Co₂P, Zr₂Co, HfCo₂, FeGe, FeSi and Cr₃Si lay about 0.1 to 0.2 eV per atom above measured ones, but those of Pt's alloys with Cr or Fe (CrPt₃, FePt, FePt₃ and Fe₃Pt) lay about as far below.", "r²SCAN can give a metal moments that are too large, or that the real one lacks, and can choose the wrong order."], "caution": "Some of these results are doubtful; see the notes after them.", "structure": {"cell": {"a": 10.856, "b": 3.795, "c": 7.067, "beta": 125.76}, "sites": [["Y", "2a", 0, 0, 0], ["Y", "2a", 0.1461, 0, 0.5878], ["Mo", "2a", 0.3676, 0, 0.2135], ["Cr", "2a", 0.7782, 0, 0.3727], ["Si", "2a", 0.4318, 0, 0.6195], ["Si", "2a", 0.7039, 0, 0.962], ["C", "2a", 0.5801, 0, 0.2973]], "relaxed_in": "r²SCAN", "before_relaxation": {"source": "a calculated one from the Open Quantum Materials Database", "space_group": "Cm", "cell": {"a": 10.844, "b": 3.781, "c": 7.064, "beta": 125.47}, "sites": [["Y", "2a", 0, 0, 0], ["Y", "2a", 0.147, 0, 0.5903], ["Mo", "2a", 0.3675, 0, 0.2147], ["Cr", "2a", 0.7787, 0, 0.3716], ["Si", "2a", 0.4306, 0, 0.6202], ["Si", "2a", 0.7029, 0, 0.9611], ["C", "2a", 0.582, 0, 0.2989]]}}, "values": {"formation_energy_eV_per_atom": -0.607, "energy_above_hull_meV_per_atom": 23, "cohesive_energy_eV_per_atom": 5.51, "band_gap_eV": 0.0, "states_at_fermi_level_per_eV_per_atom": 0.32, "unenhanced_sommerfeld_coefficient_mJ_per_K2_per_mol_of_atoms": 0.75, "density_g_per_cm3": 5.54, "volume_Å3_per_atom": 16.87, "magnetic_order": "antiferromagnetic", "kind_of_order_is_decided_in_this_method": false, "net_moment_μB_per_formula_unit": 0.0, "dimensions_of_bonding": 3, "is_polar": true, "nearest_neighbours_Å": {"Cr–C": 1.89, "Mo–C": 2.02, "Cr–Si": 2.45, "Mo–Si": 2.49, "Y–C": 2.57}, "neighbours": {"Y1": "2 C at 2.58 Å (95° apart), 5 Si (2 at 3.01, 2 at 3.04 and 1 at 3.07 Å), 2 Cr at 3.22 Å, 3 Mo (2 at 3.24 and 1 at 3.34 Å) and 1 Y at 3.47 Å", "Y2": "2 C at 2.57 Å (95° apart), 5 Si (1 at 2.98, 2 at 3.01 and 2 at 3.11 Å), 2 Mo at 3.22 Å, 3 Cr (2 at 3.24 and 1 at 3.34 Å) and 1 Y at 3.47 Å", "Mo": "1 C at 2.02 Å, 3 Si (2 at 2.49 and 1 at 2.53 Å), 2 Cr at 2.66 Å and 5 Y (2 at 3.22, 2 at 3.24 and 1 at 3.34 Å)", "Cr": "1 C at 1.89 Å, 3 Si (2 at 2.45 and 1 at 2.52 Å), 2 Mo at 2.66 Å and 5 Y (2 at 3.22, 2 at 3.24 and 1 at 3.34 Å)", "Si1": "2 Cr at 2.45 Å, 1 Si at 2.50 Å, 1 Mo at 2.53 Å and 5 Y (1 at 2.98, 2 at 3.01 and 2 at 3.11 Å)", "Si2": "2 Mo at 2.49 Å, 1 Si at 2.50 Å, 1 Cr at 2.52 Å and 5 Y (2 at 3.01, 2 at 3.04 and 1 at 3.07 Å)", "C": "1 Cr at 1.89 Å, 1 Mo at 2.02 Å (Cr–C–Mo 179°) and 4 Y (2 at 2.57 and 2 at 2.58 Å) [CCrMoY₄ octahedron, angles 85 to 95°]"}, "shortest_distances_of_other_pairs_Å": {"Mo–Mo": 3.79, "Cr–Cr": 3.79}, "lowest_mixture_of_other_formulas": [{"formula": "Y2Cr2Si2C", "space_group": "C2/m", "share_of_atoms": 0.5, "formation_energy_eV_per_atom": -0.595, "structure_is_from": "Alexandria"}, {"formula": "Y2Mo2Si2C", "space_group": "C2/m", "share_of_atoms": 0.5, "formation_energy_eV_per_atom": -0.666, "structure_is_from": "Alexandria"}], "energy_above_that_mixture_meV_per_atom": 23}, "notes_on_the_results": {"notes": ["The formation energy is relative to hcp Y (ferromagnetic in r²SCAN, unlike the real metal; the moments lower that metal by about 40 meV per Y atom), bcc Mo, antiferromagnetic bcc Cr, diamond Si and graphite.", "The magnetic order is undecided, since the lowest states are too close to rank with confidence."]}, "run_times": {"relaxation_and_ground_state": ["The learned potential PET-OMat, first guess at the structure, which DFT may not use (7 atoms): 8 s on 4 vCPUs (Intel Xeon).", "r²SCAN single point, 8 runs (7 atoms): from 10 s (288 k-points, light settings) to 24 s (300 k-points, spin-polarised, light settings) on 4 vCPUs (AMD EPYC), summing to 2.7 min.", "r²SCAN single point, 16 runs (spin-polarised): from 10 s (14 atoms, 150 k-points, light settings) to 4.7 min (28 atoms, 300 k-points) on 16 vCPUs, summing to 11 min.", "r²SCAN relaxation, 4 runs: from 15 s (7 atoms, 360 k-points, 6 steps) to 29 s (14 atoms, 150 k-points, spin-polarised, 7 steps) on 16 vCPUs, summing to 86 s.", "r²SCAN single point, 3 runs (7 atoms, spin-polarised, light settings): from 38 s (240 k-points) to 49 s (288 k-points) on 4 vCPUs (AMD EPYC), summing to 2.2 min.", "r²SCAN single point with band energies (28 atoms, 300 k-points, bands at 138 k-points, spin-polarised): 3.2 min on 16 vCPUs (AMD EPYC).", "Together these used 4.4 vCPU-hours."]}}